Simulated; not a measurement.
{"series": "On fluorinated wurtzite ZnO(10-10), with 11.9 F per nm², one Zn atom takes one SCH₃ after another", "what_changes": "their number", "about": "These values are gathered from the members' own records, and the series may have further members that aren't given here. A pair of members is compared in the methods that have both. The methods disagree on it if two put it in opposite orders, each by more than any stated margin, and it's otherwise too close to tell if one is within that margin. Signs are counted likewise. A percentage is null where the mean size is within the margin. Agreement between methods doesn't show that they're right.", "quantities": [{"quantity": "the energy to take up the last ligand from its acid, in eV", "methods_and_checks": ["A model of a step in thermal atomic layer etching. Materials and reagents are varied systematically, so this pair needn't be a known or workable etch. Each value is the energy of its equation's right side less the left, so a large positive one is a very unfavourable step. What isn't in square brackets is a gas. Each gas is the one written molecule, though some would condense or form dimers, as those of Al and Ga do strongly. Plane-wave PAW DFT, with no zero-point terms. Learned potentials proposed the structures, r²SCAN+rVV10 converged them, and any other method is a single point on those. RPBE has no dispersion term, so can put a state that dispersion binds, as it does a large adsorbed molecule, far too high. This sort missed our check against the temperatures at which chlorosilanes and TiCl₄ begin to etch fluoride powders, which tests only an order. Over 17 cases, the energy of an atom's whole removal from one flat face in r²SCAN+rVV10 put 28 of 38 like pairs (74%) in the measured order, where the mark was 75% and chance gives 50%. Those cases rest on seven slabs, and no other ligand or sort of surface was tested. With two or more ligands on the atom, one search alone can miss a far lower form. "], "members": [{"member": "1", "note": "[surface] + CH₃SH → [Zn with 1 SCH₃] + HF. The whole face can rebuild to a lower form.", "r²SCAN+rVV10": -0.66, "HSE06-D3(BJ)": -0.81, "rev-vdW-DF2": -0.7, "RPBE": -0.36, "ωB97M-V": -0.6}, {"member": "2", "note": "[Zn with 1 SCH₃] + CH₃SH → [Zn with 2 SCH₃] + HF. With 2 SCH₃, 1 of the surface's own O has changed site. That state's energy includes this, on which the methods can differ much. The whole face can rebuild to a lower form.", "r²SCAN+rVV10": -0.5, "HSE06-D3(BJ)": -0.74, "rev-vdW-DF2": -0.62, "RPBE": -0.48, "ωB97M-V": -0.53}], "agreement": {"margin": 0.03, "all methods but RPBE": {"on_each_member's_sign": {"agree": 2, "disagree": 0}, "on_each_pair's_order": {"agree": 1, "disagree": 0}}, "all methods": {"on_each_member's_sign": {"agree": 2, "disagree": 0}, "on_each_pair's_order": {"agree": 0, "disagree": 1}}, "HSE06-D3(BJ) against r²SCAN+rVV10": {"on_each_member's_sign": {"agree": 2, "disagree": 0}, "on_each_pair's_order": {"agree": 1, "disagree": 0}, "mean_difference": -0.195, "mean_absolute_difference_as_percent_of_the_mean_size": 33.6, "mean_absolute_difference_in_changes_between_members_as_percent_of_their_mean_size": 56.2}, "rev-vdW-DF2 against r²SCAN+rVV10": {"on_each_member's_sign": {"agree": 2, "disagree": 0}, "on_each_pair's_order": {"agree": 1, "disagree": 0}, "mean_difference": -0.08, "mean_absolute_difference_as_percent_of_the_mean_size": 13.8, "mean_absolute_difference_in_changes_between_members_as_percent_of_their_mean_size": 50.0}, "ωB97M-V against r²SCAN+rVV10": {"on_each_member's_sign": {"agree": 2, "disagree": 0}, "on_each_pair's_order": {"agree": 1, "disagree": 0}, "mean_difference": 0.015, "mean_absolute_difference_as_percent_of_the_mean_size": 7.8, "mean_absolute_difference_in_changes_between_members_as_percent_of_their_mean_size": 56.3}, "RPBE against r²SCAN+rVV10": {"on_each_member's_sign": {"agree": 2, "disagree": 0}, "on_each_pair's_order": {"agree": 0, "disagree": 1}, "mean_difference": 0.16, "mean_absolute_difference_as_percent_of_the_mean_size": 27.6, "mean_absolute_difference_in_changes_between_members_as_percent_of_their_mean_size": 175.0}}}, {"quantity": "the energy for the atom to leave with its ligands, in eV", "methods_and_checks": ["A model of a step in thermal atomic layer etching. Materials and reagents are varied systematically, so this pair needn't be a known or workable etch. Each value is the energy of its equation's right side less the left, so a large positive one is a very unfavourable step. What isn't in square brackets is a gas. Each gas is the one written molecule, though some would condense or form dimers, as those of Al and Ga do strongly. Plane-wave PAW DFT, with no zero-point terms. Learned potentials proposed the structures, r²SCAN+rVV10 converged them, and any other method is a single point on those. RPBE has no dispersion term, so can put a state that dispersion binds, as it does a large adsorbed molecule, far too high. This sort missed our check against the temperatures at which chlorosilanes and TiCl₄ begin to etch fluoride powders, which tests only an order. Over 17 cases, the energy of an atom's whole removal from one flat face in r²SCAN+rVV10 put 28 of 38 like pairs (74%) in the measured order, where the mark was 75% and chance gives 50%. Those cases rest on seven slabs, and no other ligand or sort of surface was tested. With two or more ligands on the atom, one search alone can miss a far lower form. "], "members": [{"member": "1", "note": "[Zn with 1 SCH₃] → [vacancy] + ZnF(SCH₃). Around the vacancy, 1 of the surface's own O has changed site. That state's energy includes this, on which the methods can differ much. The whole face can rebuild to a lower form.", "r²SCAN+rVV10": 3.14, "HSE06-D3(BJ)": 3.06, "rev-vdW-DF2": 2.64, "RPBE": 1.5, "ωB97M-V": 3.02}, {"member": "2", "note": "[Zn with 2 SCH₃] → [vacancy] + Zn(SCH₃)₂. With 2 SCH₃, 1 of the surface's own O has changed site. That state's energy includes this, on which the methods can differ much. Around the vacancy, 1 of the surface's own O has changed site. That state's energy includes this, on which the methods can differ much. The whole face can rebuild to a lower form.", "r²SCAN+rVV10": 3.51, "HSE06-D3(BJ)": 3.59, "rev-vdW-DF2": 3.15, "RPBE": 1.89, "ωB97M-V": 3.44}], "agreement": {"margin": 0.03, "all methods but RPBE": {"on_each_member's_sign": {"agree": 2, "disagree": 0}, "on_each_pair's_order": {"agree": 1, "disagree": 0}}, "all methods": {"on_each_member's_sign": {"agree": 2, "disagree": 0}, "on_each_pair's_order": {"agree": 1, "disagree": 0}}, "HSE06-D3(BJ) against r²SCAN+rVV10": {"on_each_member's_sign": {"agree": 2, "disagree": 0}, "on_each_pair's_order": {"agree": 1, "disagree": 0}, "mean_difference": 0.0, "mean_absolute_difference_as_percent_of_the_mean_size": 2.4, "mean_absolute_difference_in_changes_between_members_as_percent_of_their_mean_size": 43.2}, "rev-vdW-DF2 against r²SCAN+rVV10": {"on_each_member's_sign": {"agree": 2, "disagree": 0}, "on_each_pair's_order": {"agree": 1, "disagree": 0}, "mean_difference": -0.43, "mean_absolute_difference_as_percent_of_the_mean_size": 12.9, "mean_absolute_difference_in_changes_between_members_as_percent_of_their_mean_size": 37.8}, "ωB97M-V against r²SCAN+rVV10": {"on_each_member's_sign": {"agree": 2, "disagree": 0}, "on_each_pair's_order": {"agree": 1, "disagree": 0}, "mean_difference": -0.095, "mean_absolute_difference_as_percent_of_the_mean_size": 2.9, "mean_absolute_difference_in_changes_between_members_as_percent_of_their_mean_size": 13.5}, "RPBE against r²SCAN+rVV10": {"on_each_member's_sign": {"agree": 2, "disagree": 0}, "on_each_pair's_order": {"agree": 1, "disagree": 0}, "mean_difference": -1.63, "mean_absolute_difference_as_percent_of_the_mean_size": 49.0, "mean_absolute_difference_in_changes_between_members_as_percent_of_their_mean_size": 5.4}}}, {"quantity": "the energy of the whole removal from this site, in eV", "methods_and_checks": ["A model of a step in thermal atomic layer etching. Materials and reagents are varied systematically, so this pair needn't be a known or workable etch. Each value is the energy of its equation's right side less the left, so a large positive one is a very unfavourable step. What isn't in square brackets is a gas. Each gas is the one written molecule, though some would condense or form dimers, as those of Al and Ga do strongly. Plane-wave PAW DFT, with no zero-point terms. Learned potentials proposed the structures, r²SCAN+rVV10 converged them, and any other method is a single point on those. RPBE has no dispersion term, so can put a state that dispersion binds, as it does a large adsorbed molecule, far too high. This sort missed our check against the temperatures at which chlorosilanes and TiCl₄ begin to etch fluoride powders, which tests only an order. Over 17 cases, the energy of an atom's whole removal from one flat face in r²SCAN+rVV10 put 28 of 38 like pairs (74%) in the measured order, where the mark was 75% and chance gives 50%. Those cases rest on seven slabs, and no other ligand or sort of surface was tested. With two or more ligands on the atom, one search alone can miss a far lower form. "], "members": [{"member": "1", "note": "[surface] + CH₃SH → [vacancy] + ZnF(SCH₃) + HF. Around the vacancy, 1 of the surface's own O has changed site. That state's energy includes this, on which the methods can differ much. The whole face can rebuild to a lower form.", "r²SCAN+rVV10": 2.48, "HSE06-D3(BJ)": 2.25, "rev-vdW-DF2": 1.94, "RPBE": 1.14, "ωB97M-V": 2.42}, {"member": "2", "note": "[surface] + 2 CH₃SH → [vacancy] + Zn(SCH₃)₂ + 2 HF. Around the vacancy, 1 of the surface's own O has changed site. That state's energy includes this, on which the methods can differ much. The whole face can rebuild to a lower form.", "r²SCAN+rVV10": 2.35, "HSE06-D3(BJ)": 2.05, "rev-vdW-DF2": 1.83, "RPBE": 1.05, "ωB97M-V": 2.31}], "agreement": {"margin": 0.03, "all methods but RPBE": {"on_each_member's_sign": {"agree": 2, "disagree": 0}, "on_each_pair's_order": {"agree": 1, "disagree": 0}}, "all methods": {"on_each_member's_sign": {"agree": 2, "disagree": 0}, "on_each_pair's_order": {"agree": 1, "disagree": 0}}, "HSE06-D3(BJ) against r²SCAN+rVV10": {"on_each_member's_sign": {"agree": 2, "disagree": 0}, "on_each_pair's_order": {"agree": 1, "disagree": 0}, "mean_difference": -0.265, "mean_absolute_difference_as_percent_of_the_mean_size": 11.0, "mean_absolute_difference_in_changes_between_members_as_percent_of_their_mean_size": 53.8}, "rev-vdW-DF2 against r²SCAN+rVV10": {"on_each_member's_sign": {"agree": 2, "disagree": 0}, "on_each_pair's_order": {"agree": 1, "disagree": 0}, "mean_difference": -0.53, "mean_absolute_difference_as_percent_of_the_mean_size": 21.9, "mean_absolute_difference_in_changes_between_members_as_percent_of_their_mean_size": 15.4}, "ωB97M-V against r²SCAN+rVV10": {"on_each_member's_sign": {"agree": 2, "disagree": 0}, "on_each_pair's_order": {"agree": 1, "disagree": 0}, "mean_difference": -0.05, "mean_absolute_difference_as_percent_of_the_mean_size": 2.1, "mean_absolute_difference_in_changes_between_members_as_percent_of_their_mean_size": 15.4}, "RPBE against r²SCAN+rVV10": {"on_each_member's_sign": {"agree": 2, "disagree": 0}, "on_each_pair's_order": {"agree": 1, "disagree": 0}, "mean_difference": -1.32, "mean_absolute_difference_as_percent_of_the_mean_size": 54.7, "mean_absolute_difference_in_changes_between_members_as_percent_of_their_mean_size": 30.8}}}]}